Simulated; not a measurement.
{"fragment": "SiF3", "formula": "SiF3", "face": "Rh(211)", "about": "Part of a network of reactions for the thermal atomic layer deposition of Rh on itself. The slab was cut from the crystal at rev-vdW-DF2's lattice (a = 3.811 Å), and is 8.4 Å thick, with its lowest 50% of atoms held. It has (111) terraces three atoms wide, between (100) steps. In rev-vdW-DF2's tests of this slab with Cl, CO and an adatom, a finer k-mesh than the energies' moved an energy of adsorption by up to 0.02 eV (1.3%), a wider cell (where the site was the same) by 0.006 eV (0.4%), and more held layers by 0.03 eV (1.7%), where the percentages are of those energies' mean size. The clean slab has no moment in rev-vdW-DF2, but r²SCAN+rVV10 has a magnetic state that is 2 meV an atom lower, which isn't used.", "method": "Plane-wave PAW DFT. rev-vdW-DF2 made the structures and vibrations, from starts that learned potentials proposed, and r²SCAN+rVV10, optB88-vdW and RPBE are single points on those structures. optB88-vdW is close kin to rev-vdW-DF2, so their agreement shows little, and RPBE has no dispersion, so it binds large fragments too weakly. A star marks what is adsorbed. Each fragment is alone in its cell on a clean face, where a film that grows is crowded and rough. Energies are electronic, with no zero-point energy unless they say so. The slab is Rh72, with its lowest 36 atoms held, in a cell of 1.07 nm² by 25 Å, with a dipole correction. Its k-mesh is 2×2 shifted for structures and 3×3 for energies, which are extrapolated from a Gaussian smearing of 0.2 eV. Each energy had a search for lower electronic states. rev-vdW-DF2's also tested for a magnet, and the other methods have spin only where it found one. Free molecules and solids were relaxed in rev-vdW-DF2 too, in cells and meshes of their own, and each method has one cutoff for them and the slab. Atoms count as bonded within 1.22 times the sum of their covalent radii plus 0.1 Å, and hollows of different stacking aren't told apart. Wavenumbers are with the slab held still, so by the reduced mass the stretch of a bond to one of its atoms is too low, by up to about half where that atom is much the lighter.", "search": "The learned potential PET-MAD relaxed 112 starts, which were made by docking it at random sites. It then tried 64 changes to the lowest. Another learned potential relaxed 144 more starts. DFT relaxed 5 of the proposed structures.", "known_errors": ["Against 9 binding energies of H, O and small molecules on Ru, Rh and Ir, derived from measurements, the mean absolute error was 0.33 eV (29% of the mean size) in rev-vdW-DF2, 0.49 (43%) in r²SCAN+rVV10, 0.33 (29%) in optB88-vdW and 0.29 (25%) in RPBE. In rev-vdW-DF2, all of them were too strong. RPBE's error is mostly that of NH₃ and two alkanes, which it binds too weakly or not at all. In rev-vdW-DF2, 7 differences between them of over 0.2 eV (0.61 on average) were 25% off, and 100% had the right sign. So rev-vdW-DF2 missed our pass mark (0.2 eV and 25%, with differences under 50% off and 85% right in sign). Trends between faces are barely tested. No measured case had a halogen, a precursor or a large ligand, or was on Mo or a compound.", "A random 75 early fragments were searched again, about three times as hard and from another seed. In rev-vdW-DF2 that found a state over 0.1 eV lower (3% of a mean formation energy) in 6 of them, by at most 0.8 eV. The larger ones among them had had about 50 to 65 starts on PET-MAD, where later ones have 112."], "formation_energy_eV": {"reaction": "3 HF(g) + SiH4(g) → SiF3* + 3.5 H2(g)", "rev-vdW-DF2": -5.03, "r²SCAN+rVV10": -5.53, "optB88-vdW": -5.24, "RPBE": -4.08, "range": "1.45 eV, 29% of their mean size (0.50 eV without RPBE)", "signs": "agree"}, "in_rev-vdW-DF2": {"bonded": "Si to 1 Rh", "bonds_to_the_slab_Å": {"Si2–Rh(s)": [2.29]}, "own_bonds_Å": {"F1–Si2": 1.62, "Si2–F3": 1.62, "Si2–F4": 1.61}, "bader_charge_e": 0.09, "bader_charges_e": {"F1": -0.87, "Si2": 2.67, "F3": -0.86, "F4": -0.86}, "work_function_eV": {"clean": 5.15, "with_it": 5.74}, "d_band_centre_of_the_bonded_atoms_when_clean_eV": -1.87, "largest_move_of_a_slab_atom_Å": 0.08, "wavenumbers_cm-1": "24 26 34 149 153 181 293 294 427 752 820 839", "poses_and_their_eV_above_it_on_the_structures_mesh": [["Si to 1 Rh", 0.0], ["Si to 4 Rh", 0.11], ["Si to 2 Rh", 0.12]], "structure_Å": "F1 0.00 0.00 1.90; Si2 0.26 1.56 1.55; F3 1.46 1.97 2.55; F4 -1.03 2.30 2.17; Rh(s) 0.71 2.07 -0.64"}, "run_times": ["a search for a fragment's poses with the learned potential PET-MAD (76 atoms): 616 s on 16 vCPUs (Intel Xeon).", "relaxations with a learned potential, and not DFT (76 atoms): 23 s on one shared H100.", "rev-vdW-DF2 relaxation of a slab, 6 runs (72 to 76 atoms): 34 to 199 s each on 16 vCPUs (AMD EPYC, Intel Xeon).", "rev-vdW-DF2 single point on a slab, with a search for lower electronic states, 3 runs (72 to 76 atoms): 25 to 473 s each on 16 vCPUs (AMD EPYC).", "r²SCAN+rVV10 single point on a slab, with a search for lower electronic states, 2 runs (72 to 76 atoms): 122 to 212 s each on 16 vCPUs (AMD EPYC).", "optB88-vdW single point on a slab, with a search for lower electronic states, 2 runs (72 to 76 atoms): 38 to 107 s each on 16 vCPUs (AMD EPYC, Intel Xeon).", "RPBE single point on a slab, with a search for lower electronic states, 2 runs (72 to 76 atoms): 29 to 92 s each on 16 vCPUs (AMD EPYC, Intel Xeon).", "rev-vdW-DF2 force constants of an adsorbate by finite differences in the DFT code (76 atoms): 626 s on 16 vCPUs (Intel Xeon)."]}